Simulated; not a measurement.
{"formula": "LaPdAuSn", "space_group": "P-3m1", "property": "orbital make-up of the electronic states", "method": {"name": "r²SCAN, with Löwdin's projections of the states", "program": "our DFT code", "known_error": "In our tests on 61 crystals, our DFT code and VASP agreed within 0.05 eV on a centre and 1 point on a share nine times in ten, but another choice of orbitals often changes a share by 10 to 60% of itself, and typically moves a centre by 0.1 eV, or by 0.3 for an early metal's d and 0.7 for a metal's p."}, "notes": ["Our DFT code projects the states on free atoms' orbitals, made orthogonal by Löwdin's method, and our own script averages over energy, so counts and shares are approximate.", "A shell's centre is the mean energy of the middle 80% of its filled states, over all its element's atoms, and its marks are the means around their 10% and 90% points. Its count includes its share of the bonds, so a formally empty shell has one too.", "Energies are from the Fermi level, and states are counted down to −12 eV, or −17 for La 5d, Sn 5s and Sn 5p. A shell may have gaps between its marks, so its centre is a mean and needn't be a level. Weight in a distant band can pull a mark far out, and the centre too.", "Densities of states are of both spins, and are converged to about 5%, except beside narrow peaks and in dips. Those at the Fermi level are averaged over about 0.1 eV, so beside a steep edge they take in its tail.", "The rest of the states lies in shells that aren't named, such as most elements' outer s, or in no orbital, as between the atoms. Most metals' empty p shells aren't projected on, so their neighbours' counts and shares take in part of that weight.", "The d shell of La is wide enough to take in part of the neighbours' states, so its weight in the filled states and at the Fermi level can be too high.", "The f shell of La is empty in the free atom, so its count is mixed in from other states, and its weight in the filled states and at the Fermi level depends much on the projection.", "These states are calculated without spin–orbit coupling, which would split Au 5d and Sn 5p."], "values": {"filled_shells": {"La 5d": {"electrons_per_atom": 2.1, "centre_eV": -2.65, "lower_mark_eV": -6.3, "upper_mark_eV": -0.3}, "La 4f": {"electrons_per_atom": 0.2, "centre_eV": -2.28, "lower_mark_eV": -5.0, "upper_mark_eV": -0.2}, "Pd 4d": {"electrons_per_atom": 9.3, "centre_eV": -3.11, "lower_mark_eV": -4.4, "upper_mark_eV": -2.0}, "Au 5d": {"electrons_per_atom": 9.6, "centre_eV": -4.8, "lower_mark_eV": -5.6, "upper_mark_eV": -3.7}, "Sn 5s": {"electrons_per_atom": 1.4, "centre_eV": -7.52, "lower_mark_eV": -8.8, "upper_mark_eV": -2.3}, "Sn 5p": {"electrons_per_atom": 2.9, "centre_eV": -2.63, "lower_mark_eV": -5.6, "upper_mark_eV": -0.3}}, "states_at_the_fermi_level_per_eV_per_atom": 0.65, "mean_states_per_eV_per_atom_in_ranges_from_the_fermi_level": {"−1.5 to 0 eV": 0.54, "−0.3 to 0 eV": 0.59, "0 to 0.3 eV": 0.76, "0 to 1.5 eV": 0.39}, "shares_at_the_fermi_level_percent": {"Sn 5p": 33, "La 5d": 32, "Pd 4d": 11, "La 4f": 4, "Au 5d": 4, "Sn 5s": 1, "the rest": 14}, "states_at_the_fermi_level_per_eV_per_atom_of_its_element": {"La 5d": 0.85, "La 4f": 0.1, "Pd 4d": 0.29, "Au 5d": 0.098, "Sn 5s": 0.036, "Sn 5p": 0.86}}, "structure": {"cell": {"a": 4.715, "c": 9.632}, "sites": [["La", "2d", "1/3", "2/3", 0.2457], ["Pd", "2d", "1/3", "2/3", 0.9318], ["Au", "2d", "1/3", "2/3", 0.606], ["Sn", "1a", 0, 0, 0], ["Sn", "1b", 0, 0, 0.5]], "relaxed_in": "r²SCAN", "starting_structure": "a calculated one from the Open Quantum Materials Database"}, "ground_state": {"method": "r²SCAN", "program": "our DFT code", "energy_above_hull_meV_per_atom": 51, "magnetic_order": "none"}, "notes_on_the_results": {"notes": ["Within 1.5 eV of the Fermi level the density of states, per eV and atom and averaged over about 0.1 eV, is highest (0.77) at +0.25 eV. It stays above half of that from −1.38 to +0.53 eV. Within 1.5 eV of the Fermi level it is lowest (0.14) at +1.15 eV."]}, "run_times": {"this_property": ["Our DFT code, r²SCAN single point with density of states (8 atoms, 324 k-points, 1,792-point k-mesh for the density of states): 16 s on 16 vCPUs (AMD EPYC)."]}}